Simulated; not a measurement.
{"formula": "ScMgGa3", "space_group": "Cmcm", "property": "orbital make-up of the electronic states", "method": {"name": "r²SCAN, with Löwdin's projections of the states", "program": "our DFT code", "known_error": "In our tests on 61 crystals, our DFT code and VASP agreed within 0.05 eV on a centre and 1 point on a share nine times in ten, but another choice of orbitals often changes a share by 10 to 60% of itself, and typically moves a centre by 0.1 eV, or by 0.3 for an early metal's d and 0.7 for a metal's p."}, "notes": ["Our DFT code projects the states on free atoms' orbitals, made orthogonal by Löwdin's method, and our own script averages over energy, so counts and shares are approximate.", "A shell's centre is the mean energy of the middle 80% of its filled states, over all its element's atoms, and its marks are the means around their 10% and 90% points. Its count includes its share of the bonds, so a formally empty shell has one too.", "Energies are from the Fermi level, and states are counted down to −17 eV. A shell may have gaps between its marks, so its centre is a mean and needn't be a level. Weight in a distant band can pull a mark far out, and the centre too.", "Densities of states are of both spins, and are converged to about 5%, except beside narrow peaks and in dips. Those at the Fermi level are averaged over about 0.1 eV, so beside a steep edge they take in its tail.", "The rest of the states lies in shells that aren't named, such as most elements' outer s, or in no orbital, as between the atoms. Most metals' empty p shells aren't projected on, so their neighbours' counts and shares take in part of that weight.", "The d shell of Sc is wide enough to take in part of the neighbours' states, so its weight in the filled states and at the Fermi level can be too high."], "values": {"filled_shells": {"Sc 3d": {"electrons_per_atom": 2.0, "centre_eV": -1.95, "lower_mark_eV": -6.4, "upper_mark_eV": -0.3}, "Ga 4s": {"electrons_per_atom": 1.1, "centre_eV": -7.19, "lower_mark_eV": -10.0, "upper_mark_eV": -2.6}, "Ga 4p": {"electrons_per_atom": 2.5, "centre_eV": -3.56, "lower_mark_eV": -8.0, "upper_mark_eV": -0.9}}, "states_at_the_fermi_level_per_eV_per_atom": 0.26, "mean_states_per_eV_per_atom_in_ranges_from_the_fermi_level": {"−1.5 to 0 eV": 0.35, "−0.3 to 0 eV": 0.26, "0 to 0.3 eV": 0.29, "0 to 1.5 eV": 0.46}, "shares_at_the_fermi_level_percent": {"Ga 4p": 45, "Sc 3d": 41, "Ga 4s": 6, "the rest": 9}, "states_at_the_fermi_level_per_eV_per_atom_of_its_element": {"Sc 3d": 0.52, "Ga 4s": 0.024, "Ga 4p": 0.19}}, "structure": {"cell": {"a": 3.36, "b": 25.492, "c": 4.21}, "sites": [["Sc", "4c", 0, 0.0733, 0.25], ["Mg", "4c", 0, 0.7864, 0.25], ["Ga", "4c", 0, 0.3781, 0.25], ["Ga", "4c", 0, 0.4755, 0.25], ["Ga", "4c", 0, 0.6772, 0.25]], "relaxed_in": "r²SCAN", "starting_structure": "a calculated one from the Alexandria database"}, "ground_state": {"method": "r²SCAN", "program": "our DFT code", "energy_above_hull_meV_per_atom": 27, "magnetic_order": "none"}, "notes_on_the_results": {"notes": ["Within 1.5 eV of the Fermi level the density of states, per eV and atom and averaged over about 0.1 eV, is highest (0.66) at +1.05 eV. Within 1.5 eV of the Fermi level it is lowest (0.25) at −0.05 eV."]}, "run_times": {"this_property": ["Our DFT code, r²SCAN single point with density of states (10 atoms, 1,089 k-points, 6,400-point k-mesh for the density of states): 47 s on 16 vCPUs (AMD EPYC)."]}}